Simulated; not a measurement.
{"material": "amorphous SiO₂/largely crystalline HfO₂ with an oxide layer of 50% Ac and 50% P", "family": "dipole layers between amorphous silica and largely crystalline hafnia", "design": {"dopant": "P", "codopant": "Ac", "share": 50}, "added_cations_1e14_per_cm2": {"Ac": 3.63, "P": 3.63}, "method": "Learned potentials made this structure. NEP89 quenched the two films, and PET-MAD relaxed them, and then, with every mass set to 25 u, melted the middle of the stack at 5000 K, held it at 3200 K for 4.5 ps, cooled it to 1400 K in 9 ps and then to 100 K, and relaxed it. r²SCAN at 500 eV (PAW, Γ point, dipole correction) then relaxed it for up to 12 steps, towards 0.12 eV/Å. Atoms tagged 0 stayed where the potentials put them, and those tagged 2 moved as one body. The undoped stacks' and crystalline oxides' values were calculated beforehand in the DFT code, with the same PAW files. A threshold shift is the vacuum step of a blank, which is the same stack with a layer of HfO₂, less this stack's. In trials with P alone, no chain of bonds joined the silica to the hafnia in 3 of 16 cells. The shift of such a cell is that of two separate faces with the oxide between them, and not of a bonded gate stack.", "check_against_measurements": "This method missed its check: for six elements, differences between mean shifts were 0.32 V off, where 0.25 was allowed and predicting no change gives 0.44. That supports a large change's direction, and not its size. The other quantities are unchecked. No measured shift was compared for Ac. No measured shift was compared for P.", "limits": "There is no silicon channel, gate metal or fixed charge, and the layer was put at the interface by hand. The potentials have no explicit long-range electrostatics. PET-MAD's energies favour large dipoles more than r²SCAN's do, so it probably exaggerates differences between layers. The slab's free faces can set its gap. The melt's height is fixed by an assumed volume for each oxide, which the added thickness mostly repeats.", "note": "This is one small glass. Its step scatters from glass to glass by 0.6 to 1.2 V, depending on the layer, so only the mean of many is a prediction. A state's shares are as the DFT code divides it among the atoms, and another division would give other shares.", "zero_of_the_shifts": "The blank only adds HfO₂ to HfO₂, which should shift nothing, yet its vacuum step lies 0.26 ± 0.05 V from that of the stack with no layer, for an unknown cause. So the zero of these shifts is unsure by about that much, and those from the blank were mostly more negative than the measured ones.", "threshold_shift_of_all_cells_V": {"mean": -0.328, "standard_error": 0.091, "cells": 127, "mean_from_the_stack_with_no_layer": -0.067}, "r2SCAN": {"vacuum_step_hafnia_less_silica_eV": -1.081, "slab_gap_eV": 4.473, "highest_filled_state_shares": {"Si": 0.0, "O": 0.97, "Hf": 0.01, "P": 0.01, "Ac": 0.01}, "lowest_empty_state_shares": {"Si": 0.0, "O": 0.4, "Hf": 0.6, "P": 0.0, "Ac": 0.0}, "threshold_shift_V": -0.836, "largest_force_left_eV_per_angstrom": 0.11, "dopants": {"Ac": {"effective_coordination_number": 4.81, "oxygen_bond_angstrom": 2.485, "share_of_its_oxygens_on_Si": 0.28, "share_of_its_oxygens_on_Hf": 0.28}, "P": {"effective_coordination_number": 3.97, "oxygen_bond_angstrom": 1.541, "share_of_its_oxygens_on_Si": 0.0, "share_of_its_oxygens_on_Hf": 0.5}}, "Si_O_Si_bridges": 46, "oxygens_on_one_Si": 4, "O_O_bonds": 0}, "structure_from_the_learned_potentials": {"cell_angstrom": [10.5, 10.5, 30.0], "elements": "Si Si O O Si O Si O O O O O Si O O O Si O O O O Si O O Si O O O O O Si O O O O O O Si O O Si O O O Si O O O O O O Si O Si O O O Si O Si Si O Si Si Si Si Si O Si O Si O O O O Hf O Hf O O Hf O O Hf Hf Hf O Hf Hf O Hf O O O O O O O O Hf Hf O O O Hf Hf O Hf O O O O O Hf O O Hf Hf O O O Hf O O O O O Hf O O O Hf Hf O O O O Hf Hf Hf O O O O P O O P O P O O O O P Ac O O O O O O O Ac Ac Ac O O", "tags": "111011001010100101001111001110011000111011100111001000000111101000000110222122221111121121111222212122212212221121122211112111211122212211212121111111111111111111111111", "positions_angstrom": [[9.708, 7.378, 11.716], [9.85, 4.487, 11.351], [9.428, 7.524, 10.109], [8.092, 8.083, 7.763], [0.192, 2.799, 9.07], [8.383, 7.598, 12.636], [3.524, 4.917, 7.788], [3.116, 3.634, 6.844], [2.074, 9.376, 10.526], [4.098, 6.416, 5.296], [4.13, 3.188, 11.427], [0.769, 2.7, 5.867], [1.461, 9.579, 12.036], [2.774, 8.664, 6.266], [2.64, 6.227, 7.429], [7.687, 1.488, 9.694], [5.498, 5.743, 5.928], [0.156, 4.169, 9.965], [1.29, 6.825, 5.34], [4.812, 10.078, 5.86], [4.637, 8.689, 10.22], [4.317, 4.669, 10.718], [10.373, 5.89, 11.989], [3.774, 0.61, 10.847], [6.309, 0.128, 6.054], [5.06, 5.32, 7.435], [5.786, 8.188, 12.556], [6.599, 6.894, 14.585], [3.392, 4.662, 9.376], [6.863, 2.955, 7.498], [2.055, 2.389, 6.823], [5.21, 2.021, 9.311], [2.466, 9.323, 13.273], [10.346, 6.828, 7.682], [1.585, 2.335, 8.382], [8.13, 5.674, 8.776], [0.781, 0.582, 12.346], [7.402, 0.694, 11.079], [6.098, 1.407, 11.792], [6.619, 6.899, 5.872], [10.142, 1.563, 11.709], [10.349, 1.596, 10.108], [6.722, 7.026, 10.433], [3.594, 10.123, 8.295], [2.75, 7.057, 6.035], [8.244, 4.747, 11.159], [5.87, 4.644, 10.166], [7.056, 9.645, 10.786], [6.418, 1.572, 5.295], [9.166, 7.465, 5.441], [8.679, 0.901, 12.053], [3.431, 10.082, 6.689], [10.021, 4.987, 5.93], [7.791, 7.989, 6.155], [2.642, 0.963, 6.325], [6.151, 4.342, 5.321], [6.517, 0.387, 7.64], [6.041, 8.377, 10.946], [0.27, 8.498, 12.135], [3.509, 9.819, 9.891], [4.789, 1.847, 10.866], [9.66, 3.036, 7.85], [7.22, 5.505, 10.121], [9.029, 7.041, 8.602], [10.364, 6.546, 6.071], [6.956, 3.012, 5.864], [6.589, 1.735, 8.525], [8.534, 3.008, 5.468], [9.867, 3.431, 6.276], [10.105, 3.117, 12.248], [7.129, 8.051, 13.593], [7.341, 9.453, 5.602], [6.056, 7.399, 24.699], [8.448, 9.148, 22.691], [3.248, 0.398, 24.646], [5.493, 3.869, 19.301], [5.727, 2.148, 22.888], [9.865, 0.395, 23.177], [6.055, 0.399, 24.699], [3.199, 9.149, 22.689], [0.336, 7.442, 19.272], [4.236, 4.811, 15.066], [1.288, 2.18, 19.237], [2.855, 2.192, 20.601], [0.43, 4.082, 19.306], [7.2, 9.148, 24.276], [9.527, 9.152, 19.14], [8.138, 2.164, 20.565], [4.614, 7.398, 23.172], [4.329, 3.878, 21.023], [2.932, 9.152, 20.552], [4.367, 0.261, 20.932], [6.738, 2.168, 18.96], [5.727, 5.648, 22.887], [3.198, 2.149, 22.69], [0.806, 0.395, 24.702], [3.198, 5.652, 22.69], [4.564, 2.283, 15.514], [8.496, 3.899, 24.651], [8.233, 5.63, 20.549], [1.952, 5.645, 24.277], [6.056, 3.899, 24.7], [0.476, 9.147, 22.889], [4.222, 2.14, 19.112], [7.201, 5.648, 24.277], [1.951, 2.146, 24.277], [5.573, 10.354, 17.134], [7.2, 2.147, 24.277], [0.806, 3.896, 24.705], [3.247, 3.898, 24.645], [9.601, 7.369, 21.01], [4.353, 7.527, 20.974], [8.448, 2.149, 22.692], [5.68, 7.289, 19.405], [1.808, 7.454, 20.769], [3.248, 7.399, 24.648], [9.864, 7.396, 23.177], [4.615, 3.899, 23.173], [9.595, 0.462, 21.031], [10.188, 8.684, 15.192], [9.596, 3.814, 20.878], [2.939, 5.692, 20.585], [0.476, 5.646, 22.89], [6.879, 5.666, 18.86], [9.537, 5.699, 19.01], [1.575, 7.109, 15.055], [0.475, 2.146, 22.892], [5.651, 0.507, 19.36], [7.093, 7.299, 20.847], [1.831, 0.354, 20.882], [0.808, 7.396, 24.702], [1.953, 9.145, 24.276], [9.864, 3.896, 23.178], [7.064, 0.484, 20.857], [8.497, 7.398, 24.652], [8.497, 0.397, 24.65], [6.617, 9.163, 19.28], [8.168, 9.137, 20.614], [4.615, 0.4, 23.174], [0.374, 0.306, 19.427], [5.726, 9.149, 22.886], [0.29, 0.893, 17.102], [8.448, 5.65, 22.692], [4.358, 5.67, 19.171], [4.813, 9.0, 17.2], [3.978, 5.787, 11.797], [1.566, 9.22, 18.95], [5.091, 3.71, 15.677], [1.573, 5.688, 19.008], [0.164, 7.283, 15.681], [9.642, 6.2, 15.38], [7.038, 3.916, 20.729], [5.397, 4.067, 17.165], [1.827, 3.981, 20.843], [9.702, 1.987, 17.302], [7.544, 5.631, 16.378], [8.585, 1.829, 16.298], [4.164, 9.04, 18.645], [7.257, 9.497, 14.263], [3.812, 8.929, 16.049], [0.353, 7.443, 17.202], [10.207, 3.431, 17.361], [9.242, 1.668, 18.782], [6.676, 1.044, 15.104], [1.622, 9.899, 15.487], [3.822, 6.855, 13.842], [6.539, 3.714, 15.051], [5.673, 7.722, 17.233]]}, "structure_after_r2SCAN": {"cell_angstrom": [10.5, 10.5, 30.0], "elements": "Si Si O O Si O Si O O O O O Si O O O Si O O O O Si O O Si O O O O O Si O O O O O O Si O O Si O O O Si O O O O O O Si O Si O O O Si O Si Si O Si Si Si Si Si O Si O Si O O O O Hf O Hf O O Hf O O Hf Hf Hf O Hf Hf O Hf O O O O O O O O Hf Hf O O O Hf Hf O Hf O O O O O Hf O O Hf Hf O O O Hf O O O O O Hf O O O Hf Hf O O O O Hf Hf Hf O O O O P O O P O P O O O O P Ac O O O O O O O Ac Ac Ac O O", "tags": "111011001010100101001111001110011000111011100111001000000111101000000110222122221111121121111222212122212212221121122211112111211122212211212121111111111111111111111111", "positions_angstrom": [[9.791, 7.348, 11.67], [9.861, 4.456, 11.34], [9.479, 7.523, 10.075], [8.092, 8.083, 7.763], [0.19, 2.779, 9.066], [8.444, 7.547, 12.525], [3.524, 4.917, 7.788], [3.116, 3.634, 6.844], [2.057, 9.373, 10.434], [4.098, 6.416, 5.296], [4.165, 3.17, 11.424], [0.769, 2.7, 5.867], [1.51, 9.564, 11.976], [2.774, 8.664, 6.266], [2.64, 6.227, 7.429], [7.708, 1.51, 9.672], [5.498, 5.743, 5.928], [0.166, 4.14, 9.956], [1.29, 6.825, 5.34], [4.812, 10.078, 5.86], [4.664, 8.69, 10.177], [4.36, 4.636, 10.682], [10.418, 5.85, 11.942], [3.777, 0.592, 10.842], [6.309, 0.128, 6.054], [5.06, 5.32, 7.435], [5.878, 8.245, 12.505], [6.7, 6.785, 14.413], [3.406, 4.613, 9.357], [6.863, 2.955, 7.498], [2.055, 2.389, 6.823], [5.213, 1.991, 9.31], [2.617, 9.378, 13.116], [10.346, 6.828, 7.682], [1.585, 2.335, 8.382], [8.13, 5.674, 8.776], [0.799, 0.558, 12.287], [7.424, 0.663, 11.021], [6.122, 1.348, 11.766], [6.619, 6.899, 5.872], [10.156, 1.529, 11.681], [10.335, 1.567, 10.078], [6.713, 7.001, 10.391], [3.594, 10.123, 8.295], [2.75, 7.057, 6.035], [8.259, 4.725, 11.147], [5.908, 4.58, 10.117], [7.102, 9.628, 10.667], [6.418, 1.572, 5.295], [9.166, 7.465, 5.441], [8.68, 0.871, 12.033], [3.431, 10.082, 6.689], [10.021, 4.987, 5.93], [7.791, 7.989, 6.155], [2.642, 0.963, 6.325], [6.151, 4.342, 5.321], [6.517, 0.387, 7.64], [6.07, 8.375, 10.895], [0.343, 8.463, 12.087], [3.516, 9.804, 9.883], [4.8, 1.817, 10.868], [9.66, 3.036, 7.85], [7.227, 5.481, 10.116], [9.029, 7.041, 8.602], [10.364, 6.546, 6.071], [6.956, 3.012, 5.864], [6.589, 1.735, 8.525], [8.534, 3.008, 5.468], [9.867, 3.431, 6.276], [10.099, 3.079, 12.233], [7.227, 8.001, 13.505], [7.341, 9.453, 5.602], [6.507, 7.438, 24.394], [8.9, 9.187, 22.387], [3.7, 0.437, 24.341], [5.933, 3.899, 19.018], [6.178, 2.188, 22.583], [10.316, 0.434, 22.872], [6.507, 0.438, 24.394], [3.65, 9.188, 22.384], [0.768, 7.488, 18.966], [4.368, 4.642, 14.933], [1.759, 2.228, 18.918], [3.298, 2.23, 20.294], [0.878, 4.133, 19.002], [7.651, 9.187, 23.971], [9.98, 9.214, 18.856], [8.568, 2.207, 20.284], [5.065, 7.437, 22.867], [4.766, 3.912, 20.728], [3.378, 9.2, 20.23], [4.812, 0.296, 20.64], [7.175, 2.205, 18.699], [6.178, 5.687, 22.582], [3.649, 2.188, 22.385], [1.258, 0.434, 24.397], [3.649, 5.69, 22.385], [4.899, 2.169, 15.362], [8.948, 3.938, 24.346], [8.676, 5.654, 20.253], [2.403, 5.684, 23.972], [6.507, 3.938, 24.396], [0.928, 9.186, 22.584], [4.664, 2.162, 18.827], [7.652, 5.686, 23.972], [2.402, 2.185, 23.972], [6.018, 10.368, 16.887], [7.652, 2.186, 23.972], [1.257, 3.935, 24.4], [3.698, 3.937, 24.34], [10.051, 7.415, 20.713], [4.797, 7.562, 20.69], [8.899, 2.188, 22.388], [6.136, 7.316, 19.132], [2.256, 7.516, 20.451], [3.699, 7.438, 24.343], [10.315, 7.435, 22.872], [5.066, 3.938, 22.868], [10.044, 0.51, 20.735], [10.554, 8.824, 14.974], [10.048, 3.855, 20.588], [3.378, 5.745, 20.276], [0.927, 5.685, 22.585], [7.31, 5.663, 18.589], [9.99, 5.736, 18.734], [1.854, 7.144, 14.832], [0.927, 2.186, 22.587], [6.103, 0.534, 19.07], [7.548, 7.327, 20.564], [2.268, 0.391, 20.575], [1.259, 7.435, 24.397], [2.404, 9.184, 23.971], [10.315, 3.935, 22.873], [7.51, 0.519, 20.573], [8.948, 7.438, 24.347], [8.948, 0.436, 24.345], [7.088, 9.192, 19.007], [8.621, 9.18, 20.317], [5.067, 0.439, 22.869], [0.814, 0.369, 19.121], [6.177, 9.188, 22.581], [0.643, 0.964, 16.83], [8.899, 5.689, 22.387], [4.8, 5.71, 18.886], [5.286, 9.005, 16.941], [4.07, 5.805, 11.694], [2.021, 9.297, 18.6], [5.355, 3.625, 15.459], [2.024, 5.735, 18.7], [0.454, 7.402, 15.42], [9.908, 6.352, 15.099], [7.478, 3.953, 20.471], [5.783, 4.031, 16.914], [2.272, 4.029, 20.538], [10.086, 2.079, 17.025], [7.888, 5.531, 16.092], [8.946, 1.968, 16.048], [4.632, 9.045, 18.395], [7.461, 9.389, 14.23], [4.269, 8.889, 15.819], [0.669, 7.506, 16.945], [10.638, 3.505, 17.07], [9.676, 1.773, 18.522], [7.063, 1.083, 14.763], [2.063, 9.968, 15.386], [4.052, 6.771, 13.826], [6.741, 3.703, 14.723], [6.156, 7.74, 17.004]]}, "run_times": ["melt and quench of 2 cells with the learned potential PET-MAD, 64 runs (168 atoms): 2,144 to 7,727 s each on 4 vCPUs (AMD EPYC, Intel Xeon).", "r²SCAN relaxation, 127 runs (168 atoms): 392 to 2,006 s each on 16 vCPUs (AMD EPYC, Intel Xeon).", "HSE06 single point, 4 runs (168 atoms): 931 to 1,715 s each on 16 vCPUs (AMD EPYC, Intel Xeon)."]}